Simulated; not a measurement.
{"formula": "TaNb2Ge", "space_group": "I-4", "property": "relaxed structure and formation energy", "method": {"name": "r²SCAN", "program": "dft", "known_error": "On alloys and other crystals with few anions or none in our tests, it missed measured formation enthalpies by 0.05 eV per atom and volumes by 1.5% on average. Its competing phases and elements may have used any of our builds. Put on one zero, their energies agreed within 0.13 meV per atom in nine of ten, but about one magnetic run in fifty ended in another state."}, "notes": ["A learned potential took the relaxation's first steps, and DFT finished it. No distortion of lower symmetry was looked for, except any that an order of spins or orbitals brings, so the crystal may be unstable against one.", "The values with spin–orbit coupling rest on a further run, with no atom moved. All the others leave it out.", "The hull is built from a list of measured and predicted phases of these elements, in the same method. Most of those were relaxed by a learned potential and then loosely by DFT, which in a few left the potential's cell as it was.", "In our tests the cohesive energies of 22 transition metals missed by 0.4 eV per atom on average, and a compound carries its elements' errors in proportion.", "The states at the Fermi level are averaged over about 0.1 eV.", "A label such as Nb1 counts that element's sites, in the structure's order.", "The formation energy is relative to bcc Ta, bcc Nb and diamond Ge.", "Our list of phases has no other structure of this formula, so none was compared."], "structure": {"cell": {"a": 10.36, "c": 5.197}, "sites": [["Ta", "8g", 0.193, 0.2159, 0.2407], ["Nb", "8g", 0.0132, 0.6452, 0.9844], ["Nb", "8g", 0.0819, 0.0967, 0.767], ["Ge", "8g", 0.0254, 0.7089, 0.4823]], "relaxed_in": "r²SCAN", "before_relaxation": {"source": "a calculated one from the Alexandria database", "space_group": "I-4", "cell": {"a": 10.411, "c": 5.226}, "sites": [["Ta", "8g", 0.1941, 0.2156, 0.2394], ["Nb", "8g", 0.0123, 0.646, 0.9846], ["Nb", "8g", 0.0824, 0.0965, 0.7672], ["Ge", "8g", 0.0238, 0.7088, 0.4832]]}}, "values": {"formation_energy_eV_per_atom": -0.34, "energy_above_hull_meV_per_atom": 46, "cohesive_energy_eV_per_atom": 6.52, "band_gap_eV": 0.0, "states_at_fermi_level_per_eV_per_atom": 0.65, "unenhanced_sommerfeld_coefficient_mJ_per_K2_per_mol_of_atoms": 1.53, "density_g_per_cm3": 10.46, "volume_Å3_per_atom": 17.43, "magnetic_order": "none", "formation_energy_with_spin_orbit_eV_per_atom": -0.344, "band_gap_with_spin_orbit_eV": 0.0, "states_at_fermi_level_with_spin_orbit_per_eV_per_atom": 0.65, "dimensions_of_bonding": 3, "is_polar": false, "nearest_neighbours_Å": {"Nb–Ge": 2.62, "Nb–Nb": 2.63, "Ta–Ge": 2.65}, "neighbours": {"Ta": "3 Ge (1 at 2.65, 1 at 2.70 and 1 at 2.92 Å), 9 Nb at 2.90 to 3.63 Å and 2 Ta at 2.94 Å", "Nb1": "4 Ge at 2.62 to 2.70 Å, 4 Ta (3 at 2.90 to 3.19 and 1 at 3.63 Å) and 7 Nb at 3.02 to 3.49 Å", "Nb2": "7 Nb (1 at 2.63 and 6 at 3.05 to 3.34 Å), 2 Ge at 2.63 and 2.74 Å and 5 Ta at 2.98 to 3.31 Å", "Ge": "6 Nb at 2.62 to 2.74 Å and 3 Ta (1 at 2.65, 1 at 2.70 and 1 at 2.92 Å)"}, "shortest_distances_of_other_pairs_Å": {"Ge–Ge": 3.92}, "lowest_mixture_of_other_formulas": [{"formula": "Nb2Ge", "space_group": "Pnma", "share_of_atoms": 0.75, "formation_energy_eV_per_atom": -0.511, "structure_is_from": "Alexandria"}, {"formula": "Ta", "space_group": "P-42_1m", "share_of_atoms": 0.25, "formation_energy_eV_per_atom": -0.01, "lies_below_the_elements_reference": true, "structure_is_from": "the Materials Project"}], "energy_above_that_mixture_meV_per_atom": 46}, "notes_on_the_results": {"notes": ["No lower state came from starting with parallel or opposed spins."]}, "run_times": {"relaxation_and_ground_state": ["The learned potential PET-MAD, first guess at the structure, which DFT may not use (16 atoms): 12 s on 4 vCPUs (AMD EPYC).", "r²SCAN single point, 3 runs (16 atoms): from 27 s (160 k-points, light settings) to 61 s (45 k-points, spin-polarised) on 4 vCPUs (Intel Xeon), summing to 2.0 min.", "r²SCAN single point, 10 runs: from 18 s (16 atoms, 160 k-points, spin-polarised, light settings) to 2.2 min (32 atoms, 96 k-points, spin-polarised, light settings) on 16 vCPUs (Intel Xeon), summing to 7.3 min.", "r²SCAN relaxation (16 atoms, 160 k-points, 7 steps): 35 s on 16 vCPUs (Intel Xeon).", "r²SCAN single point with band energies (16 atoms, 160 k-points, bands at 166 k-points): 42 s on 16 vCPUs (Intel Xeon).", "r²SCAN single point with density of states (16 atoms, 81 k-points, 648-point k-mesh for the density of states): 33 s on 16 vCPUs (Intel Xeon).", "r²SCAN+SOC single point with density of states (16 atoms, 81 k-points, 648-point k-mesh for the density of states): 97 s on 16 vCPUs (Intel Xeon).", "Together these used 3.0 vCPU-hours."]}}